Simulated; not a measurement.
{"formula": "VFe3Si2", "space_group": "P-3m1", "property": "plasma frequency and Fermi velocity", "method": {"name": "r²SCAN", "program": "The DFT code and BoltzTraP2 26.3.1", "known_error": "In our tests on 28 metals, its plasma frequencies missed the measured ones by 13% in the median and were mostly too high, most of all in the magnets Fe and FeSn, at 1.7 and 2.6 times the measured."}, "notes": ["BoltzTraP2 interpolated the bands from 598 irreducible k-points. The sums over the Fermi surface are at 300 K, without spin–orbit coupling, averaged over magnetic domains. The plasma frequency is Drude's, unscreened. All electrons are taken to have one mean free path λ, which isn't calculated. Correlations that make electrons heavier are left out.", "These are the figures of the magnetic order that is given, and can change much with that order.", "The remaining notes are on the crystal's structure and ground state.", "r²SCAN puts the magnetic metals Cr, Fe and Co too low in energy beside many of their compounds, so one that has been made can seem unstable, most of all where that element is among its competing phases.", "r²SCAN can give a metal moments that are too large, or that the real one lacks, and can choose the wrong order."], "caution": "Some of these results are doubtful; see the notes after them.", "values": {"plasma_frequency_eV": 1.24, "rms_fermi_velocity_1e5_m_per_s": 1.53, "resistivity_times_mean_free_path_1e-16_ohm_m2": 56.3, "lowest_plasma_frequency_eV": 1.21, "highest_plasma_frequency_eV": 1.25, "resistivity_times_mean_free_path_along_best_axis_1e-16_ohm_m2": 53.4, "resistivity_times_mean_free_path_along_worst_axis_1e-16_ohm_m2": 63.4}, "structure": {"cell": {"a": 3.931, "c": 9.645}, "sites": [["V", "2d", "1/3", "2/3", 0.1694], ["Fe", "2c", 0, 0, 0.257], ["Fe", "2d", "1/3", "2/3", 0.4211], ["Fe", "2d", "1/3", "2/3", 0.9143], ["Si", "1a", 0, 0, 0], ["Si", "1b", 0, 0, 0.5], ["Si", "2d", "1/3", "2/3", 0.666]], "relaxed_in": "r²SCAN", "starting_structure": "a calculated one from the Alexandria database"}, "ground_state": {"method": "r²SCAN", "program": "dft", "energy_above_hull_meV_per_atom": 18, "magnetic_order": "antiferromagnetic"}, "notes_on_the_results": {"notes": ["The plasma frequency is 1.25 eV in the ab plane and 1.21 along c, with a root mean square of 1.24. On their own k-mesh, these sums have 0.27 states per eV and atom at the Fermi level.", "The resistivity times λ is 53.4 × 10⁻¹⁶ Ω m² in the ab plane and 63.4 along c, with a harmonic mean of 56.3.", "In this method it has few carriers, whose number rests on a slight overlap of the bands, so these figures are only rough.", "The remaining notes are on the crystal's structure and ground state.", "In its magnetic order, a distortion strains the crystal by up to 1.6% and shifts atoms by up to 0.04 Å, which is averaged out in the structure that is given."]}, "run_times": {"this_property": ["r²SCAN single point with band energies, 6 runs (24 atoms, 360 k-points, spin-polarised): from 66 s (bands at 88 k-points) to 1.7 min (bands at 320 k-points) on 16 vCPUs (AMD EPYC), summing to 8.9 min.", "BoltzTraP2, band interpolation and Boltzmann transport, 3 runs (24 atoms, 20 bands): from 6 s (88 irreducible k-points) to 7 s (598 irreducible k-points) on 4 vCPUs (AMD EPYC), summing to 20 s.", "Together these used 2.4 vCPU-hours."]}}